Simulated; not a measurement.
{"material": "amorphous SiO₂/largely crystalline HfO₂ with an oxide layer of 75% Ti and 25% Dy", "family": "dipole layers between amorphous silica and largely crystalline hafnia", "design": {"dopant": "Dy", "codopant": "Ti", "share": 75}, "added_cations_1e14_per_cm2": {"Dy": 1.81, "Ti": 5.44}, "method": "Learned potentials made this structure. NEP89 quenched the two films, and PET-MAD relaxed them, and then, with every mass set to 25 u, melted the middle of the stack at 5000 K, held it at 3200 K for 4.5 ps, cooled it to 1400 K in 9 ps and then to 100 K, and relaxed it. r²SCAN in our DFT code at 500 eV (PAW, Γ point, dipole correction) then relaxed it for up to 12 steps, towards 0.12 eV/Å. Atoms tagged 0 stayed where the potentials put them, and those tagged 2 moved as one body. The undoped stacks' and crystalline oxides' values were calculated beforehand in our DFT code, with the same PAW files. A threshold shift is the vacuum step of a blank, which is the same stack with a layer of HfO₂, less this stack's. The learned potential is poor for open 4f shells, so it melted Y in place of Dy, and only the DFT relaxation tells the two apart. There Dy is trivalent, with its 4f electrons held in the core, so their levels are left out of the gap.", "check_against_measurements": "This method missed its check: for six elements, differences between mean shifts were 0.32 V off, where 0.25 was allowed and predicting no change gives 0.44. That supports a large change's direction, and not its size. The other quantities are unchecked. Measured with Dy alone, in other stacks: about −0.25 V from a 1 nm cap, of which an unknown share reached the interface (Van Elshocht et al., Journal of Vacuum Science and Technology B 27, 209, 2009). Measured with Ti alone, in other stacks: about +0.25 V for 1 nm of its oxide (Maeng et al., Applied Physics Letters 96, 082905, 2010).", "limits": "There is no silicon channel, gate metal or fixed charge, and the layer was put at the interface by hand. The potentials have no explicit long-range electrostatics. PET-MAD's energies favour large dipoles more than r²SCAN's do, so it probably exaggerates differences between layers. The slab's free faces can set its gap. The melt's height is fixed by an assumed volume for each oxide, which the added thickness mostly repeats.", "note": "This is one small glass. Its step scatters from glass to glass by 0.6 to 1.2 V, depending on the layer, so only the mean of many is a prediction. A state's shares are as our DFT code divides it among the atoms, and another division would give other shares.", "caution": "Some of these results are doubtful; see the notes after them.", "zero_of_the_shifts": "The blank only adds HfO₂ to HfO₂, which should shift nothing, yet its vacuum step lies 0.26 ± 0.05 V from that of the stack with no layer, for an unknown cause. So the zero of these shifts is unsure by about that much, and those from the blank were mostly more negative than the measured ones. This layer's mean shift is negative from the blank and positive from the stack with no layer, so the calculation doesn't show which way it moves a threshold.", "threshold_shift_of_all_cells_V": {"mean": -0.011, "standard_error": 0.064, "cells": 127, "mean_from_the_stack_with_no_layer": 0.257}, "r2SCAN": {"vacuum_step_hafnia_less_silica_eV": -1.737, "slab_gap_eV": 3.122, "highest_filled_state_shares": {"O": 0.95, "Si": 0.02, "Hf": 0.01, "Ti": 0.01, "Dy": 0.01}, "lowest_empty_state_shares": {"O": 0.24, "Si": 0.0, "Hf": 0.05, "Ti": 0.71, "Dy": 0.0}, "threshold_shift_V": 0.11, "largest_force_left_eV_per_angstrom": 0.116, "dopants": {"Dy": {"effective_coordination_number": 5.92, "oxygen_bond_angstrom": 2.295, "share_of_its_oxygens_on_Si": 0.27, "share_of_its_oxygens_on_Hf": 0.64}, "Ti": {"effective_coordination_number": 4.25, "oxygen_bond_angstrom": 1.867, "share_of_its_oxygens_on_Si": 0.19, "share_of_its_oxygens_on_Hf": 0.81}}, "Si_O_Si_bridges": 44, "oxygens_on_one_Si": 8, "O_O_bonds": 0}, "structure_from_the_learned_potentials": {"cell_angstrom": [10.5, 10.5, 29.0], "elements": "O O O Si O Si Si Si O O O O O O Si O Si Si O O O O O O Si O Si O O Si Si Si O Si O O O Si Si O O O O O O O O Si O O O Si O Si O O O O O O Si O Si O Si O Si O Si O Si O O O O O O O Hf O O O O O O Hf Hf Hf O Hf O Hf O O Hf O O O O O O O O O O Hf O O Hf O O O O Hf O Hf Hf O O O O Hf O Hf O O Hf O O O Hf Hf O O Hf Hf Hf Hf O Hf Hf O O Hf Ti O Ti O O O O Dy O O Ti O Ti O O Dy O Ti O O O O Ti", "tags": "10100011111111100111100011000101010111110011101110101110000000100111000011211211212212221111122212121121122211221111222221211221111121222221222111111111111111111111111", "positions_angstrom": [[5.382, 7.724, 11.457], [4.009, 0.845, 5.823], [9.676, 9.905, 12.339], [4.506, 9.771, 5.938], [3.148, 3.468, 6.29], [2.521, 4.906, 6.887], [3.381, 4.909, 9.831], [8.831, 3.024, 9.302], [4.462, 9.996, 12.274], [9.957, 5.996, 10.468], [8.098, 2.338, 12.257], [0.898, 6.401, 12.644], [2.126, 5.646, 10.502], [2.969, 8.081, 15.38], [3.098, 1.918, 14.674], [4.399, 2.02, 8.183], [7.486, 9.611, 6.129], [4.213, 2.026, 9.828], [3.173, 1.604, 13.09], [3.251, 0.853, 10.423], [7.139, 9.581, 11.986], [7.993, 0.663, 5.988], [10.472, 0.589, 6.372], [8.596, 8.468, 5.715], [5.643, 9.32, 11.422], [7.314, 6.198, 10.489], [9.773, 7.464, 6.271], [3.448, 8.718, 5.227], [9.188, 4.302, 8.4], [3.156, 0.424, 11.981], [3.411, 1.947, 6.885], [8.63, 6.085, 11.383], [0.634, 7.739, 5.381], [9.426, 3.337, 12.08], [2.069, 1.305, 7.544], [1.722, 10.234, 12.212], [3.344, 4.735, 13.362], [8.591, 8.968, 11.672], [0.898, 6.541, 11.006], [7.399, 3.349, 9.996], [2.666, 6.396, 6.179], [0.243, 10.16, 8.768], [8.924, 8.785, 10.082], [3.35, 3.352, 10.175], [6.711, 3.874, 15.573], [9.349, 5.873, 6.198], [5.701, 9.813, 9.87], [0.454, 10.322, 13.211], [0.932, 8.001, 10.246], [8.902, 1.745, 8.266], [5.55, 1.928, 10.776], [9.834, 4.478, 6.912], [4.794, 5.438, 10.373], [6.734, 2.874, 11.437], [9.883, 2.96, 10.542], [1.863, 9.152, 7.067], [10.144, 7.732, 7.848], [6.03, 9.548, 5.356], [9.42, 3.087, 6.106], [0.948, 4.583, 7.061], [9.185, 1.55, 6.666], [3.348, 5.159, 8.244], [5.79, 6.672, 10.303], [7.209, 9.273, 7.692], [2.166, 7.961, 5.952], [6.5, 5.526, 17.776], [10.318, 8.645, 9.217], [0.298, 3.571, 12.898], [1.078, 0.036, 7.428], [4.611, 9.432, 7.536], [5.838, 8.989, 8.49], [5.655, 7.423, 8.879], [5.257, 9.893, 19.106], [4.575, 2.487, 15.008], [1.648, 4.224, 23.721], [0.714, 9.175, 14.341], [1.232, 5.989, 17.892], [4.086, 0.715, 23.771], [8.266, 4.303, 16.934], [0.572, 8.064, 16.56], [1.683, 2.478, 21.764], [8.935, 5.207, 18.746], [1.646, 0.724, 23.717], [6.899, 7.719, 23.722], [0.534, 2.141, 17.95], [5.524, 4.218, 22.248], [0.276, 4.221, 22.246], [8.192, 5.967, 23.345], [3.039, 3.925, 19.298], [2.824, 6.363, 16.506], [8.322, 8.543, 14.89], [2.028, 5.876, 19.739], [8.274, 0.474, 19.453], [4.089, 4.217, 23.772], [5.524, 0.716, 22.249], [9.337, 0.72, 23.773], [10.462, 9.425, 18.575], [1.685, 9.469, 21.763], [0.519, 7.429, 20.008], [9.34, 4.219, 23.771], [9.711, 3.638, 15.782], [3.72, 6.15, 18.555], [9.656, 2.472, 21.956], [8.338, 7.652, 19.341], [2.813, 9.42, 17.807], [8.19, 9.467, 23.347], [9.66, 9.472, 21.958], [4.407, 2.467, 21.958], [10.012, 7.138, 18.136], [2.394, 0.722, 15.615], [6.934, 5.97, 21.762], [9.658, 5.97, 21.952], [2.971, 7.948, 19.989], [4.762, 4.319, 18.266], [5.853, 7.566, 19.958], [6.21, 1.958, 16.23], [8.189, 2.469, 23.348], [4.409, 9.466, 21.955], [6.935, 9.464, 21.764], [6.899, 4.221, 23.718], [1.648, 7.718, 23.715], [0.343, 2.095, 15.765], [1.685, 5.966, 21.759], [5.237, 4.513, 14.191], [5.066, 0.209, 16.512], [4.409, 5.967, 21.955], [0.273, 0.723, 22.248], [8.666, 4.801, 12.335], [4.811, 7.726, 17.092], [5.791, 4.453, 20.039], [1.719, 9.542, 19.622], [1.626, 2.55, 19.634], [9.34, 7.717, 23.768], [0.674, 4.278, 20.18], [0.276, 7.718, 22.243], [5.527, 7.716, 22.248], [2.94, 5.966, 23.344], [2.939, 2.468, 23.347], [4.089, 7.716, 23.772], [7.272, 5.859, 19.653], [2.94, 9.466, 23.346], [6.932, 2.467, 21.765], [6.896, 0.718, 23.718], [7.227, 9.319, 19.409], [4.413, 8.02, 18.789], [7.475, 9.261, 17.361], [4.2, 0.47, 17.987], [6.002, 3.849, 12.483], [4.078, 4.884, 16.299], [0.42, 0.794, 20.145], [1.374, 5.752, 15.146], [10.142, 7.216, 14.578], [8.878, 6.401, 16.425], [7.367, 0.787, 15.128], [8.31, 10.018, 15.882], [0.092, 1.156, 14.014], [1.631, 4.715, 13.65], [8.74, 7.444, 12.332], [2.843, 0.849, 19.453], [6.711, 7.258, 16.064], [5.882, 6.303, 14.421], [9.81, 0.646, 18.539], [4.822, 2.306, 17.903], [9.81, 0.426, 16.577], [7.678, 2.508, 17.538], [1.978, 3.09, 14.974], [1.871, 9.271, 15.941]]}, "structure_after_r2SCAN": {"cell_angstrom": [10.5, 10.5, 29.0], "elements": "O O O Si O Si Si Si O O O O O O Si O Si Si O O O O O O Si O Si O O Si Si Si O Si O O O Si Si O O O O O O O O Si O O O Si O Si O O O O O O Si O Si O Si O Si O Si O Si O O O O O O O Hf O O O O O O Hf Hf Hf O Hf O Hf O O Hf O O O O O O O O O O Hf O O Hf O O O O Hf O Hf Hf O O O O Hf O Hf O O Hf O O O Hf Hf O O Hf Hf Hf Hf O Hf Hf O O Hf Ti O Ti O O O O Dy O O Ti O Ti O O Dy O Ti O O O O Ti", "tags": "10100011111111100111100011000101010111110011101110101110000000100111000011211211212212221111122212121121122211221111222221211221111121222221222111111111111111111111111", "positions_angstrom": [[5.378, 7.693, 11.447], [4.009, 0.845, 5.823], [9.685, 9.867, 12.252], [4.506, 9.771, 5.938], [3.148, 3.468, 6.29], [2.521, 4.906, 6.887], [3.38, 4.878, 9.822], [8.83, 3.018, 9.281], [4.469, 9.975, 12.254], [9.948, 5.952, 10.408], [8.093, 2.302, 12.212], [0.886, 6.353, 12.577], [2.114, 5.613, 10.467], [3.032, 7.998, 15.169], [3.127, 1.864, 14.533], [4.399, 2.02, 8.183], [7.486, 9.611, 6.129], [4.21, 2.007, 9.811], [3.123, 1.587, 12.946], [3.266, 0.793, 10.335], [7.142, 9.528, 11.991], [7.993, 0.663, 5.988], [10.472, 0.589, 6.372], [8.596, 8.468, 5.715], [5.65, 9.284, 11.414], [7.303, 6.159, 10.465], [9.773, 7.464, 6.271], [3.448, 8.718, 5.227], [9.188, 4.302, 8.4], [3.16, 0.37, 11.887], [3.411, 1.947, 6.885], [8.631, 6.043, 11.334], [0.634, 7.739, 5.381], [9.42, 3.299, 12.044], [2.069, 1.305, 7.544], [1.749, 10.136, 12.1], [3.361, 4.694, 13.218], [8.584, 8.924, 11.626], [0.882, 6.508, 10.945], [7.392, 3.333, 9.957], [2.666, 6.396, 6.179], [0.243, 10.16, 8.768], [8.891, 8.759, 10.034], [3.335, 3.321, 10.174], [6.729, 3.818, 15.42], [9.349, 5.873, 6.198], [5.719, 9.802, 9.874], [0.484, 10.25, 13.094], [0.913, 7.979, 10.221], [8.902, 1.745, 8.266], [5.546, 1.899, 10.753], [9.834, 4.478, 6.912], [4.788, 5.415, 10.357], [6.737, 2.842, 11.385], [9.883, 2.936, 10.512], [1.863, 9.152, 7.067], [10.144, 7.732, 7.848], [6.03, 9.548, 5.356], [9.42, 3.087, 6.106], [0.948, 4.583, 7.061], [9.185, 1.55, 6.666], [3.348, 5.159, 8.244], [5.783, 6.647, 10.286], [7.209, 9.273, 7.692], [2.166, 7.961, 5.952], [6.562, 5.466, 17.592], [10.304, 8.647, 9.202], [0.298, 3.513, 12.851], [1.078, 0.036, 7.428], [4.611, 9.432, 7.536], [5.838, 8.989, 8.49], [5.655, 7.423, 8.879], [5.323, 9.801, 18.927], [4.613, 2.414, 14.834], [1.727, 4.098, 23.521], [0.73, 9.106, 14.226], [1.293, 5.858, 17.719], [4.166, 0.589, 23.571], [8.292, 4.223, 16.758], [0.687, 7.938, 16.406], [1.762, 2.352, 21.564], [8.997, 5.105, 18.565], [1.726, 0.598, 23.517], [6.978, 7.593, 23.522], [0.623, 2.022, 17.767], [5.603, 4.093, 22.048], [0.355, 4.095, 22.045], [8.271, 5.842, 23.145], [3.116, 3.815, 19.112], [2.876, 6.297, 16.345], [8.366, 8.469, 14.745], [2.094, 5.739, 19.544], [8.356, 0.36, 19.293], [4.168, 4.091, 23.572], [5.603, 0.591, 22.049], [9.416, 0.594, 23.573], [10.527, 9.321, 18.378], [1.764, 9.343, 21.563], [0.585, 7.32, 19.818], [9.419, 4.093, 23.571], [9.74, 3.556, 15.624], [3.792, 6.042, 18.384], [9.734, 2.346, 21.755], [8.399, 7.56, 19.125], [2.876, 9.313, 17.623], [8.27, 9.341, 23.147], [9.74, 9.346, 21.758], [4.486, 2.341, 21.758], [10.079, 7.022, 17.951], [2.466, 0.644, 15.466], [7.013, 5.844, 21.562], [9.738, 5.844, 21.752], [3.036, 7.84, 19.79], [4.834, 4.224, 18.081], [5.93, 7.472, 19.776], [6.248, 1.887, 16.036], [8.268, 2.343, 23.148], [4.488, 9.34, 21.755], [7.014, 9.338, 21.564], [6.978, 4.095, 23.518], [1.728, 7.592, 23.515], [0.387, 2.034, 15.623], [1.764, 5.84, 21.559], [5.234, 4.508, 14.088], [5.132, 0.112, 16.326], [4.488, 5.841, 21.755], [0.352, 0.597, 22.048], [8.681, 4.772, 12.304], [4.839, 7.615, 16.908], [5.863, 4.342, 19.836], [1.778, 9.428, 19.428], [1.717, 2.431, 19.441], [9.42, 7.592, 23.568], [0.744, 4.145, 19.984], [0.355, 7.592, 22.043], [5.606, 7.591, 22.048], [3.019, 5.84, 23.144], [3.018, 2.343, 23.146], [4.168, 7.59, 23.572], [7.339, 5.768, 19.462], [3.019, 9.34, 23.146], [7.012, 2.342, 21.565], [6.975, 0.592, 23.518], [7.285, 9.226, 19.214], [4.477, 7.921, 18.616], [7.489, 9.203, 17.176], [4.26, 0.372, 17.797], [6.023, 3.844, 12.405], [4.12, 4.817, 16.116], [0.498, 0.678, 19.953], [1.418, 5.684, 15.026], [10.185, 7.142, 14.439], [8.937, 6.324, 16.25], [7.4, 0.724, 14.927], [8.336, 9.961, 15.702], [0.157, 1.097, 13.879], [1.653, 4.657, 13.537], [8.765, 7.402, 12.274], [2.922, 0.723, 19.283], [6.778, 7.2, 15.91], [5.924, 6.28, 14.261], [9.875, 0.539, 18.361], [4.859, 2.212, 17.7], [9.824, 0.363, 16.417], [7.684, 2.438, 17.369], [2.027, 3.036, 14.882], [1.955, 9.182, 15.766]]}, "notes_on_the_results": {"known_limit": "Where our DFT code holds a lanthanide's 4f shell in the core, it uses pslibrary's PAW files with an added f projector. That projector was set by agreement with VASP, so a repeat in VASP isn't wholly independent. "}, "run_times": ["melt and quench of 2 cells with the learned potential PET-MAD, 64 runs (167 atoms): 2,048 to 5,146 s each on 4 vCPUs (AMD EPYC, Intel Xeon).", "r²SCAN relaxation in our DFT code, 127 runs (167 atoms): 100 to 1,174 s each on 16 vCPUs (AMD EPYC, Intel Xeon).", "HSE06 single point in our DFT code, 4 runs (167 atoms): 507 to 1,115 s each on 16 vCPUs (AMD EPYC, Intel Xeon)."]}